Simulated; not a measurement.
{"formula": "Na3InP2", "space_group": "P2_1/c", "property": "orbital make-up of the electronic states", "method": {"name": "r²SCAN, with Löwdin's projections of the states", "program": "our DFT code", "known_error": "In our tests on 61 crystals, our DFT code and VASP agreed within 0.05 eV on a centre and 1 point on a share nine times in ten, but another choice of orbitals often changes a share by 10 to 60% of itself, and typically moves a centre by 0.1 eV, or by 0.3 for an early metal's d and 0.7 for a metal's p."}, "notes": ["Our DFT code projects the states on free atoms' orbitals, made orthogonal by Löwdin's method, and our own script averages over energy, so counts and shares are approximate.", "A shell's centre is the mean energy of the middle 80% of its filled states, over all its element's atoms, and its marks are the means around their 10% and 90% points. Its count includes its share of the bonds, so a formally empty shell has one too.", "Energies are from the valence-band top, and states are counted down to −17 eV. A shell may have gaps between its marks, so its centre is a mean and needn't be a level. Weight in a distant band can pull a mark far out, and the centre too.", "The shares of the highest filled and the lowest empty state are means over any states that are degenerate with them. Those within 0.3 eV can differ, since a flatter band nearby can outweigh that state.", "These states are calculated without spin–orbit coupling, which would split In 5p.", "The remaining notes are on the crystal's structure and ground state.", "The gap in r²SCAN is typically 20 to 30% too narrow, by our tests."], "caution": "Some of these results are doubtful; see the notes after them.", "values": {"filled_shells": {"In 5s": {"electrons_per_atom": 1.0, "centre_eV": -5.98, "lower_mark_eV": -10.2, "upper_mark_eV": -3.6}, "In 5p": {"electrons_per_atom": 1.9, "centre_eV": null, "lower_mark_eV": null, "upper_mark_eV": -1.3}, "P 3p": {"electrons_per_atom": 4.3, "centre_eV": -1.55, "lower_mark_eV": -3.9, "upper_mark_eV": -0.4}}, "shares_within_0.3_eV_of_the_valence_band_top_percent": {"P 3p": 95, "In 5p": 1, "the rest": 4}, "shares_within_0.3_eV_of_the_conduction_band_bottom_percent": {"P 3p": 27, "In 5s": 15, "In 5p": 3, "the rest": 56}, "shares_of_the_highest_filled_state_percent": {"P 3p": 97, "the rest": 3}, "shares_of_the_lowest_empty_state_percent": {"P 3p": 16, "In 5s": 13, "In 5p": 2, "the rest": 69}}, "structure": {"cell": {"a": 9.396, "b": 7.333, "c": 15.302, "beta": 92.58}, "sites": [["Na", "4e", 0.0603, 0.0105, 0.3953], ["Na", "4e", 0.1172, 0.1531, 0.0456], ["Na", "4e", 0.1793, 0.5054, 0.3626], ["Na", "4e", 0.3125, 0.0327, 0.6499], ["Na", "4e", 0.3751, 0.1525, 0.296], ["Na", "4e", 0.4347, 0.5229, 0.6056], ["In", "4e", 0.1361, 0.6536, 0.7097], ["In", "4e", 0.3737, 0.6413, 0.9585], ["P", "4e", 0.0926, 0.2069, 0.2255], ["P", "4e", 0.1526, 0.737, 0.5416], ["P", "4e", 0.3746, 0.7395, 0.7935], ["P", "4e", 0.3739, 0.2179, 0.4765]], "relaxed_in": "r²SCAN", "starting_structure": "a measured one from the Crystallography Open Database"}, "ground_state": {"method": "r²SCAN", "program": "our DFT code", "energy_above_hull_meV_per_atom": 0, "magnetic_order": "none"}, "notes_on_the_results": {"notes": ["Part of In 5p lies far down, among the s bands, which pull its lower mark down to −9.4 eV, and can pull its centre too, which comes out at −4.14 eV, so neither is given as a value.", "The rest of the states lies in shells that aren't named, such as most elements' outer s, or in no orbital, as between the atoms. At the conduction-band bottom it is so large that the named shells are a poor description. Most metals' empty p shells aren't projected on, so their neighbours' counts and shares take in part of that weight.", "The remaining notes are on the crystal's structure and ground state.", "Learned potentials relaxed some other structures of this formula and put them higher, and DFT didn't calculate them, so one may still be lower."]}, "run_times": {"this_property": ["Our DFT code, r²SCAN single point with density of states (48 atoms, 36 k-points, 192-point k-mesh for the density of states): 4.2 min on 16 vCPUs (Intel Xeon)."]}}